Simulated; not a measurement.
{"formula": "Sn2GeF6", "space_group": "P-1", "property": "elastic stiffness", "method": {"name": "r²SCAN, from the stresses under strains of about 1% with the atoms relaxed, at 0 K", "program": "dft", "known_error": "In our tests of r²SCAN on semiconductors and insulators without moments, the bulk modulus was typically 6% from the measured one (167 crystals), and the shear modulus 4%, mostly too high (57)."}, "notes": ["The constants are the independent ones, in Voigt's notation, with x along a and y in the plane of a and b.", "The first three moduli are a polycrystal's, as Hill's means of Reuss's and Voigt's bounds, and they give the sound speeds and the Debye temperature. The hydrostatic bulk modulus is a single crystal's, in the limit of zero pressure. The minimum conductivity is Cahill's estimate of what vibrations alone would carry in the same solid fully disordered, at high temperature, and isn't the crystal's.", "An elastically stable crystal can still have unstable vibrations.", "The values leave out spin–orbit coupling.", "The remaining notes are on the crystal's structure and ground state.", "The gap of a halide in r²SCAN is typically 25 to 35% too narrow, by our tests."], "caution": "Some of these results are doubtful; see the notes after them.", "values": {"bulk_modulus_GPa": 14.9, "shear_modulus_GPa": 8.6, "young_modulus_GPa": 21.7, "poisson_ratio": 0.26, "elastically_stable": true, "elastic_constants_GPa": {"C11": 21.9, "C12": 8.7, "C13": 5.4, "C22": 35.9, "C23": 4.9, "C33": 50.1, "C44": 5.8, "C55": 7.6, "C66": 11.1, "C14": -0.9, "C15": -3.2, "C16": -0.2, "C24": 5.0, "C25": -2.4, "C26": 4.5, "C34": -4.6, "C35": 0.3, "C36": 5.2, "C45": 2.4, "C46": -0.3, "C56": 0.7}, "density_g_per_cm3": 4.41, "hydrostatic_bulk_modulus_GPa": 13.5, "bulk_modulus_bounds_GPa": [13.5, 16.2], "shear_modulus_bounds_GPa": [6.4, 10.8], "universal_anisotropy_index": 3.6, "bulk_over_shear_modulus": 1.72, "young_moduli_along_x_y_z_GPa": [18.1, 22.4, 40.6], "linear_compressibilities_along_x_y_z_per_TPa": [36.2, 23.7, 13.9], "longitudinal_sound_speed_km_per_s": 2.45, "transverse_sound_speed_km_per_s": 1.4, "mean_sound_speed_km_per_s": 1.55, "debye_temperature_K": 177, "minimum_lattice_thermal_conductivity_W_per_m_K": 0.43}, "structure": {"cell": {"a": 6.992, "b": 7.176, "c": 7.226, "alpha": 86.64, "beta": 85.49, "gamma": 62.11}, "sites": [["Sn", "2i", 0.0809, 0.0355, 0.2592], ["Sn", "2i", 0.4148, 0.3654, 0.2692], ["Ge", "2i", 0.2606, 0.2751, 0.8008], ["F", "2i", 0.1266, 0.3499, 0.2736], ["F", "2i", 0.1751, 1.0119, 0.5245], ["F", "2i", 0.2286, 0.6901, 0.2856], ["F", "2i", 0.3252, 0.442, 0.9493], ["F", "2i", 0.3317, 0.3984, 0.5909], ["F", "2i", 0.4404, 0.9372, 0.1949]], "relaxed_in": "r²SCAN", "starting_structure": "a calculated one from the Alexandria database"}, "ground_state": {"method": "r²SCAN", "program": "dft", "energy_above_hull_meV_per_atom": 34, "magnetic_order": "none"}, "notes_on_the_results": {"notes": ["The crystal is so anisotropic that its polycrystal's shear modulus, and what follows from that, is only a rough guide."]}, "run_times": {"this_property": ["r²SCAN relaxation in a fixed cell for the elastic constants, 6 runs (18 atoms, 64 k-points): from 41 s to 2.1 min (both of those: 6 steps) on 4 vCPUs, summing to 7.9 min.", "r²SCAN relaxation in a fixed cell for the elastic constants, 6 runs (18 atoms, 64 k-points): from 8 s (1 step) to 23 s (7 steps) on 16 vCPUs (AMD EPYC), summing to 1.9 min.", "r²SCAN relaxation in a fixed cell for the elastic constants (18 atoms, 64 k-points, 6 steps): 4 s on one H100 GPU.", "Together these used 61 vCPU-minutes and 4 s of an H100."]}}